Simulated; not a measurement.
{"formula": "BiScS3", "space_group": "P2_1/m", "property": "point defect", "of": {"defect": "N on S's site", "site": ["S", "2e", 0.5184, 0.25, 0.3557]}, "method": {"name": "r²SCAN+rVV10 supercell at one k-point, searched from several starting structures in PBEsol, corrected for its size, and set against HSE06's band edges", "program": "VASP 6.6.1, with our DFT code for the band edges and the permittivity, and pydefect 0.10.1 for the correction", "known_error": "Twenty-four acceptors' levels were 0.26 eV from measured ones on average, and mostly too deep; formation energies were 0.5 eV off for Schottky and Frenkel pairs, nearly all in halides, and a like calculation of neutral oxygen vacancies was 0.8 eV off."}, "notes": ["Charges from +3 to −1 were calculated, in a supercell of 50 atoms whose images lie 10.0 Å apart. There, at one mean-value k-point, away from Γ, VASP relaxed 18 defect structures with PBEsol, and then, with r²SCAN+rVV10, the best at each charge that the defect held. A relaxation stops, often at its first step in the second functional, once it is predicted to gain under 4 meV more in the first or 8 meV in the second, and that gain is counted. One that runs out of steps may have up to 50 meV left. The size correction (after Kumagai and Oba) uses a static permittivity of 13 to 47 by axis. Of three sites it is on the one that is lowest at a charge of −1, by 0.26 and 0.52 eV in PBEsol. Its other charges were started only there, and on another site its levels may differ.", "N₂ is taken as no richer than at 1000 K and 1 bar, and all else is at 0 K.", "The remaining notes are on the crystal's structure and ground state.", "Without spin–orbit coupling, the gap in r²SCAN+rVV10 of a compound of Pb, Bi or Po can be far wider than the real one, as it is in PbTe and Bi₂Te₃.", "With spin–orbit coupling a gap in r²SCAN+rVV10 is usually too narrow, so it needn't be nearer the real one than the gap without."], "caution": "Some of these results are doubtful; see the notes after them.", "structure": {"cell": {"a": 6.365, "b": 3.831, "c": 10.6, "beta": 103.85}, "sites": [["Bi", "2e", 0.1316, 0.25, 0.1599], ["Sc", "2e", 0.2622, 0.25, 0.5174], ["S", "2e", 0.5184, 0.25, 0.3557], ["S", "2e", 0.7262, 0.25, 0.9698], ["S", "2e", 0.9536, 0.25, 0.6301]], "relaxed_in": "r²SCAN+rVV10", "starting_structure": "a calculated one from the Alexandria database"}, "values": {"host_band_gap_eV": 1.81, "stable_charges": [1, -1], "transition_levels": [{"charges": "+1/-1", "above_valence_band_eV": 0.25, "below_conduction_band_eV": 1.57}], "formation_energy_with_fermi_level_at_valence_band_top_eV": {"+3": 3.34, "+2": 2.48, "+1": 2.46, "-1": 2.95}, "formation_energy_with_fermi_level_in_mid_gap_eV": 2.05, "growth_for_these_energies": {"favours_the_defect": "most", "chemical_potentials_from_elements_at_0_K_eV": {"N": -1.03, "S": -0.76}, "in_equilibrium_with": ["the phases into which the crystal would decompose, in its place", "elemental Bi", "N₂ gas at 1000 K and 1 bar", "solid Bi₂S₃ from the Materials Project"]}}, "ground_state": {"method": "r²SCAN+rVV10", "program": "our DFT code", "energy_above_hull_meV_per_atom": 50, "magnetic_order": "none"}, "notes_on_the_results": {"notes": ["Aligned by the mean electrostatic potential, HSE06's valence-band top lies 0.22 eV below r²SCAN+rVV10's, and its conduction-band bottom 0.24 eV above r²SCAN+rVV10's, whose gap is 1.35 eV with the supercell's settings. These values leave out spin–orbit coupling, which narrows the ground state's gap by 0.29 eV. Unless it is said below, a deep level stays put while those edges move, so its depth changes by that edge's shift.", "The level (+1/−1) takes more than one electron at once (negative U), and there the charge 0 lies 0.23 eV higher by a hydrogen-like estimate.", "At a charge of −1, it has 3 Sc at 2.10 to 2.19 Å and 1 Bi at 2.43 Å, where S had 3 Sc at 2.55 to 2.63 Å and 1 Bi at 2.82 Å, and lies 0.4 Å off the site. At a charge of +1, it has 1 S at 1.77 Å and 3 Sc at 2.14 to 2.28 Å, where S had 3 Sc at 2.55 to 2.63 Å and 1 Bi at 2.82 Å (of which 1 Bi is now 4.60 Å away), and lies 1.4 Å off the site.", "These energies put the crystal 50 meV per atom above its competing phases of other formulas, so it is taken as level with them, which narrows the chemical potentials' range or fixes them.", "At a charge of +3, where it isn't stable, the last carriers may be the band's own, which only so small a cell holds near the defect. Only the nearest neighbours are listed, so longer bonds may be left out."]}, "run_times": {"this_property": ["Our DFT code, r²SCAN single point, 2 runs (10 atoms): 9 s (36 k-points) and 20 s (150 k-points) on 4 vCPUs (AMD EPYC).", "Our DFT code, r²SCAN single point with band energies (10 atoms, 36 k-points, bands at 101 k-points): 8 s on 16 vCPUs (AMD EPYC).", "Our DFT code, r²SCAN single point with band energies, 2 runs (10 atoms, 36 k-points): 10 s (bands at 24 k-points) and 13 s (bands at 10 k-points) on 4 vCPUs (AMD EPYC).", "Our DFT code, HSE06 single point with band energies (10 atoms, 60 k-points, bands at 1 k-point): 2.0 min on 16 vCPUs (AMD EPYC).", "Our DFT code, r²SCAN single point with band energies (10 atoms, 80 k-points, bands at 4 k-points): 11 s on 4 vCPUs (AMD EPYC).", "Our DFT code, r²SCAN DFPT Γ-point phonons, permittivity and Born charges with their ground state (10 atoms, 60 k-points, further k-points of its own for the field's response): 32 s on 16 vCPUs (AMD EPYC).", "pydefect, finite-size charge corrections, 23 runs: 2 to 4 s each on 4 vCPUs (AMD EPYC), summing to 69 s.", "Its runs, timed or not, include those on the perfect crystal, and any on an element, but not those behind its hull of competing phases."]}}